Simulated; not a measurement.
{"formula": "BaWO4", "space_group": "I4_1/a", "property": "electronic permittivity and Born charges", "method": {"name": "HSE06 perturbation theory, with the ions held, on the structure from r²SCAN", "program": "dft", "known_error": "In our tests of HSE06 on 19 crystals without moments, the electronic permittivity was typically 2% from the measured one, and at worst 35% too low."}, "notes": ["The indices and the reflectance, at normal incidence, hold well below the gap and above the vibrations, and the polarisability is by Clausius and Mossotti's relation. A single permittivity is a mean over directions, and the single index and the reflectance follow from the mean electronic permittivity. The principal indices are listed lowest first, and the birefringence is their spread.", "Tensors have x along a and y in the plane of a and b, and a Born tensor is that of the atom at its site's listed position, with a row for each direction of the field.", "The structure's stability wasn't tested in HSE06.", "The values leave out spin–orbit coupling.", "The remaining notes are on the crystal's structure and ground state.", "In a wide-gap oxide of Ti, V, Nb, Ta, Mo or W, the gap in r²SCAN is typically 0 to 15% below the measured edge of absorption, by our tests."], "structure": {"origin_choice": 2, "cell": {"a": 5.644, "c": 12.683}, "sites": [["Ba", "4a", 0, 0.25, 0.125], ["W", "4b", 0, 0.25, 0.625], ["O", "16f", 0.125, 0.0197, 0.7036]], "relaxed_in": "r²SCAN", "starting_structure": "a calculated one from the Materials Project"}, "values": {"electronic_permittivity": 3.16, "refractive_index": 1.78, "principal_refractive_indices": [1.776, 1.777, 1.777], "birefringence": 0.001, "reflectance_below_the_gap": 0.078, "electronic_polarisability_Å3_per_formula_unit": 10.1, "electronic_permittivity_tensor": [[3.16, 0, 0], [0, 3.16, 0], [0, 0, 3.15]], "born_charges_e": [{"site": "Ba", "mean": 2.99, "tensor": [[3.01, -0.1, 0], [0.1, 3.01, 0], [0, 0, 2.94]]}, {"site": "W", "mean": 4.16, "tensor": [[4.12, 0.12, 0], [-0.12, 4.12, 0], [0, 0, 4.25]]}, {"site": "O", "mean": -1.79, "tensor": [[-1.4, 0.72, -0.44], [0.73, -2.16, 0.9], [-0.39, 0.93, -1.8]]}]}, "measured": ["Measured: refractive index 1.84 (tetragonal, at 1064 nm)."], "ground_state": {"method": "r²SCAN", "program": "dft", "energy_above_hull_meV_per_atom": 0, "magnetic_order": "none"}, "notes_on_the_results": {"notes": ["The remaining notes are on the crystal's structure and ground state.", "The crystal's relaxation began in space group C2/c with 12 atoms in the primitive cell, and ended within 0.03 Å of the higher symmetry of space group I4_1/a."]}, "run_times": {"this_property": ["HSE06 single point (12 atoms, 16 k-points): 35 s on 16 vCPUs (AMD EPYC).", "HSE06 DFPT permittivity and Born charges with their ground state (12 atoms, 16 k-points): 4.9 min on 16 vCPUs (Intel Xeon).", "Together these used 88 vCPU-minutes."]}}